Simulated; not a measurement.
{"formula": "Bi3In3Se8", "space_group": "R-3m", "property": "relaxed structure and formation energy", "method": {"name": "r²SCAN+rVV10", "program": "dft", "known_error": "On compounds with a large volume per atom in our tests, it missed measured formation enthalpies by 0.06 eV per atom and volumes by 1.7% on average. Its competing phases and elements may have used one too. Put on one zero, their energies agreed within 0.13 meV per atom in nine of ten, but about one magnetic run in fifty ended in another state."}, "notes": ["A learned potential took the relaxation's first steps, and DFT finished it. No distortion of lower symmetry was looked for, except any that an order of spins or orbitals brings, so the crystal may be unstable against one.", "The values with spin–orbit coupling rest on a further run, with no atom moved. All the others leave it out. In our tests on four compounds of Pb, formation energies lay 0.12 eV per atom below measured enthalpies on average without the coupling, and 0.03 below with it.", "The hull is built from a list of measured and predicted phases of these elements, in the same method. Most of those were relaxed by a learned potential and then loosely by DFT, which in a few left the potential's cell as it was.", "Without spin–orbit coupling, which lowers free atoms of Tl, Pb, Bi and Po, the cohesive energy is too high.", "The states at the Fermi level are averaged over about 0.1 eV.", "A label such as In1 counts that element's sites, in the structure's order.", "The formation energy is relative to rhombohedral Bi, fcc In and trigonal Se.", "Our list of phases has no other structure of this formula, so none was compared."], "structure": {"cell": {"a": 8.531, "c": 19.951}, "sites": [["Bi", "9d", 0.5, 0, 0.5], ["In", "3a", 0, 0, 0], ["In", "6c", 0, 0, 0.3852], ["Se", "6c", 0, 0, 0.2491], ["Se", "18h", 0.1572, 0.8428, 0.0809]], "relaxed_in": "r²SCAN+rVV10", "before_relaxation": {"source": "a calculated one from the Alexandria database", "space_group": "R-3m", "cell": {"a": 8.586, "c": 20.677}, "sites": [["Bi", "9d", 0.5, 0, 0.5], ["In", "3a", 0, 0, 0], ["In", "6c", 0, 0, 0.3801], ["Se", "6c", 0, 0, 0.2468], ["Se", "18h", 0.1555, 0.8445, 0.0813]]}}, "values": {"formation_energy_eV_per_atom": -0.461, "energy_above_hull_meV_per_atom": 89, "cohesive_energy_eV_per_atom": 3.12, "band_gap_eV": 0.0, "states_at_fermi_level_per_eV_per_atom": 0.21, "unenhanced_sommerfeld_coefficient_mJ_per_K2_per_mol_of_atoms": 0.5, "density_g_per_cm3": 6.35, "volume_Å3_per_atom": 29.94, "magnetic_order": "none", "formation_energy_with_spin_orbit_eV_per_atom": -0.405, "band_gap_with_spin_orbit_eV": 0.0, "states_at_fermi_level_with_spin_orbit_per_eV_per_atom": 0.29, "dimensions_of_bonding": 3, "is_polar": false, "nearest_neighbours_Å": {"In–Se": 2.67, "Bi–Se": 2.94}, "neighbours": {"Bi": "6 Se (4 at 2.94 and 2 at 2.96 Å) [BiSe₆ octahedron, angles 86 to 94°]", "In1": "6 Se at 2.83 Å [InSe₆ octahedron]", "In2": "4 Se (3 at 2.67 and 1 at 2.71 Å) [InSe₄ tetrahedron, angles 103 to 115°]", "Se1": "1 In at 2.71 Å and 3 Bi at 2.96 Å", "Se2": "2 In at 2.67 and 2.83 Å and 2 Bi at 2.94 Å"}, "lowest_mixture_of_other_formulas": [{"formula": "BiIn2Se4", "space_group": "P4/nnc", "share_of_atoms": 0.714, "formation_energy_eV_per_atom": -0.594, "structure_is_by_analogy": true}, {"formula": "Bi2Se3", "space_group": "R-3m", "share_of_atoms": 0.255, "formation_energy_eV_per_atom": -0.439, "structure_is_from": "the Materials Project"}, {"formula": "BiInSe", "space_group": "Pnma", "share_of_atoms": 0.031, "formation_energy_eV_per_atom": -0.452, "structure_is_by_analogy": true}], "energy_above_that_mixture_meV_per_atom": 89}, "notes_on_the_results": {"notes": ["Through its 6 Se, Bi shares edges with 4 Bi and 2 In, and corners with 6 In. Through its 6 Se, In1 shares edges with 6 Bi, and corners with 6 In (In–Se–In 133°). Through its 4 Se, In2 shares corners with 9 Bi and 3 In (In–Se–In 133°).", "No moments survive from a start with parallel spins."]}, "run_times": {"relaxation_and_ground_state": ["The learned potential PET-MAD, first guess at the structure, which DFT may not use (14 atoms): 14 s on 4 vCPUs (AMD EPYC).", "r²SCAN+rVV10 single point, 3 runs (14 atoms): from 15 s (80 k-points, light settings) to 32 s (80 k-points, spin-polarised, light settings) on 4 vCPUs (Intel Xeon), summing to 71 s.", "r²SCAN+rVV10 single point (14 atoms, 6×6×6 k-mesh): 7 s on 16 vCPUs (AMD EPYC).", "r²SCAN+rVV10 relaxation (14 atoms, 98 k-points, 8 steps): 12 s on 16 vCPUs (AMD EPYC).", "r²SCAN+rVV10 single point with band energies (14 atoms, 5×5×5 k-mesh, bands at 65 k-points): 2.7 min on 4 vCPUs (AMD EPYC 7571).", "r²SCAN+rVV10 single point with density of states (14 atoms, 4×4×4 k-mesh, 8×8×8 k-mesh for the density of states): 26 s on 4 vCPUs (Intel Xeon 6975P-C).", "r²SCAN+rVV10+SOC single point with density of states (14 atoms, 4×4×4 k-mesh, 8×8×8 k-mesh for the density of states): 34 s on 16 vCPUs (AMD EPYC).", "Together these used 32 vCPU-minutes."]}}